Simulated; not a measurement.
{"formula": "Cs2RbInP2", "space_group": "Ibam", "property": "point defect", "of": {"defect": "C on P's site"}, "method": {"name": "r²SCAN+rVV10 supercell at one k-point, searched from several starting structures in PBEsol, corrected for its size, and set against HSE06's band edges", "program": "VASP 6.6.1, with our DFT code for the band edges and the permittivity, and pydefect 0.10.1 for the correction", "known_error": "Twenty-four acceptors' levels were 0.26 eV from measured ones on average, and mostly too deep; formation energies were 0.5 eV off for Schottky and Frenkel pairs, nearly all in halides, and a like calculation of neutral oxygen vacancies was 0.8 eV off."}, "notes": ["Charges from +3 to −1 were calculated, in a supercell of 48 atoms whose images lie 10.4 Å apart. There, at one mean-value k-point, away from Γ, VASP relaxed 19 defect structures with PBEsol, and then, with r²SCAN+rVV10, the best at each charge that the defect held. A relaxation stops, often at its first step in the second functional, once it is predicted to gain under 4 meV more in the first or 8 meV in the second, and that gain is counted. One that runs out of steps may have up to 50 meV left. The size correction (after Kumagai and Oba) uses a static permittivity of 9.5 to 14.1 by axis.", "The remaining notes are on the crystal's structure and ground state.", "The gap in r²SCAN+rVV10 is typically 20 to 30% too narrow, by our tests."], "caution": "Some of these results are doubtful; see the notes after them.", "values": {"host_band_gap_eV": 1.55, "stable_charges": [2, 1, 0], "transition_levels": [{"charges": "+2/+1", "above_valence_band_eV": 0.38, "below_conduction_band_eV": 1.17}, {"charges": "+1/0", "above_valence_band_eV": 0.73, "below_conduction_band_eV": 0.83}], "formation_energy_with_fermi_level_at_valence_band_top_eV": {"+3": 2.63, "+2": 2.4, "+1": 2.79, "0": 3.51, "-1": 5.22}, "formation_energy_with_fermi_level_in_mid_gap_eV": 3.51, "growth_for_these_energies": {"favours_the_defect": "most", "chemical_potentials_from_elements_at_0_K_eV": {"C": -0.07, "P": -1.24}, "in_equilibrium_with": ["solid CsC₆ from OQMD", "solid Cs₂In₃ from the Materials Project", "solid Cs₆InP₃ (structure by analogy)", "solid Rb₆InP₃ (structure by analogy)"]}, "unpaired_electrons": {"+2": null, "+1": 2, "0": 1}}, "structure": {"cell": {"a": 7.793, "b": 15.658, "c": 6.931}, "sites": [["Cs", "8j", 0.2345, 0.3218, 0], ["Rb", "4a", 0, 0, 0.25], ["In", "4b", 0.5, 0, 0.25], ["P", "8j", 0.1808, 0.5909, 0]], "relaxed_in": "r²SCAN+rVV10", "starting_structure": "a calculated one from the Alexandria database"}, "ground_state": {"method": "r²SCAN+rVV10", "program": "our DFT code", "energy_above_hull_meV_per_atom": 0, "magnetic_order": "none"}, "notes_on_the_results": {"notes": ["Aligned by the mean electrostatic potential, HSE06's valence-band top lies 0.30 eV below r²SCAN+rVV10's, and its conduction-band bottom 0.11 eV above r²SCAN+rVV10's, whose gap is 1.14 eV with the supercell's settings. Unless it is said below, a deep level stays put while those edges move, so its depth changes by that edge's shift.", "No negative state was found to be stable in the gap (though the crossing (0/−1) lies only 0.15 eV inside the conduction band).", "At a charge of 0, with one unpaired electron and 52% of the atoms' spin on one C and one P, it has 1 P at 1.73 Å, 2 In at 2.29 Å and 1 Cs at 3.28 Å, where P had 2 In at 2.65 Å, 2 Rb at 3.35 Å and 2 Cs at 3.51 to 3.68 Å (of which 1 Cs is now 6.37 Å away and 2 Rb are now 5.43 Å away), and lies 3.2 Å off the site, and one P atom has moved 0.8 Å away from the defect's site. At a charge of +1, with two unpaired electrons and 49% of the atoms' spin on one C and one P, it has 1 P at 1.75 Å, 2 In at 2.19 Å and 1 Cs at 3.41 Å, where P had 2 In at 2.65 Å, 2 Rb at 3.35 Å and 2 Cs at 3.51 to 3.68 Å (of which 1 Cs is now 6.35 Å away and 2 Rb are now 5.21 Å away), and lies 3.1 Å off the site, and one P atom has moved 0.7 Å away from the defect's site. At a charge of +2, with one unpaired electron and 55% of the atoms' spin on one C, two P and one In, it has 1 P at 1.71 Å, 2 In at 2.19 to 2.25 Å and 1 Cs at 3.40 Å, where P had 2 In at 2.65 Å, 2 Rb at 3.35 Å and 2 Cs at 3.51 to 3.68 Å (of which 1 Cs is now 6.35 Å away and 2 Rb are now 5.25 Å away), and lies 3.1 Å off the site.", "The spin isn't settled, since with three unpaired electrons the charge of +2 lies only about 0.14 eV higher than with one.", "Each charge's spin was chosen at a k-point that splits degenerate levels, and in PBEsol unless another came close there, so a higher one may be the true one. At a charge of 0, +1 and +2 it has moved so far that it is really an interstitial beside a vacancy. Only the nearest neighbours are listed, so longer bonds may be left out."]}, "run_times": {"this_property": ["Our DFT code, r²SCAN single point, 2 runs (12 atoms): 11 s (24 k-points) and 16 s (96 k-points) on 4 vCPUs (Intel Xeon).", "Our DFT code, r²SCAN single point with band energies, 3 runs (12 atoms): from 14 s (48 k-points, bands at 4 k-points) to 22 s (24 k-points, bands at 30 k-points) on 4 vCPUs (Intel Xeon), summing to 52 s.", "Our DFT code, HSE06 single point with band energies (12 atoms, 32 k-points, bands at 2 k-points): 1.7 min on 16 vCPUs (AMD EPYC).", "Our DFT code, r²SCAN DFPT Γ-point phonons, permittivity and Born charges with their ground state (12 atoms, 48 k-points, further k-points of its own for the field's response): 43 s on 16 vCPUs (AMD EPYC).", "pydefect, finite-size charge corrections, 24 runs: 2 to 4 s each on 4 vCPUs, summing to 72 s.", "Its runs, timed or not, include those on the perfect crystal, and any on an element, but not those behind its hull of competing phases."]}}